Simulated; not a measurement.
{"formula": "SrFeAuP", "space_group": "P4/nmm", "property": "altermagnetism and spin splitting", "method": {"name": "r²SCAN", "program": "dft", "known_error": "Its classing of a given order agreed with a second analysis for all 137 antiferromagnets in our tests, so it is as sure as the calculated order and structure."}, "notes": ["In the calculated order, spins are opposed in half of the Fe–Fe pairs at 2.75 Å and in all at 3.88 Å. The real crystal's pattern can be another.", "The values leave out spin–orbit coupling.", "The remaining notes are on the crystal's structure and ground state.", "r²SCAN puts the magnetic metals Cr, Fe and Co too low in energy beside many of their compounds, so one that has been made can seem unstable, most of all where that element is among its competing phases.", "In square sheets of Fe in tetrahedra, r²SCAN gives moments that are too large, and often a gap. Real crystals with such sheets are mostly metals, with smaller moments or, as in FeSe and LiFeAs, no magnetic order.", "r²SCAN can give a metal moments that are too large, or that the real one lacks, and can choose the wrong order."], "caution": "The crystal's structure or ground state is in some doubt; see the notes after the results.", "values": {"is_altermagnet": false, "largest_spin_moment_within_a_sphere_μB": 2.51}, "structure": {"origin_choice": 2, "cell": {"a": 3.883, "c": 10.886}, "sites": [["Sr", "2c", 0.25, 0.25, 0.2604], ["Fe", "2a", 0.75, 0.25, 0], ["Au", "2b", 0.75, 0.25, 0.5], ["P", "2c", 0.25, 0.25, 0.8837]], "relaxed_in": "r²SCAN", "starting_structure": "a calculated one from the Alexandria database"}, "ground_state": {"method": "r²SCAN", "program": "dft", "energy_above_hull_meV_per_atom": 57, "magnetic_order": "antiferromagnetic"}, "notes_on_the_results": {"notes": ["It isn't an altermagnet, since a translation takes one spin's atoms to the other's, which makes the two spins' bands the same at every k-point. None of the orders that were searched is one.", "The remaining notes are on the crystal's structure and ground state.", "In its magnetic order, a distortion strains the crystal by up to 0.8%, which is averaged out in the structure that is given."]}}